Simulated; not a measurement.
{"material": "amorphous SiO₂/largely crystalline HfO₂ with an oxide layer of 50% Gd and 50% Sm", "family": "dipole layers between amorphous silica and largely crystalline hafnia", "design": {"dopant": "Sm", "codopant": "Gd", "share": 50}, "added_cations_1e14_per_cm2": {"Gd": 3.63, "Sm": 3.63}, "method": "Learned potentials made this structure. NEP89 quenched the two films, and PET-MAD relaxed them, and then, with every mass set to 25 u, melted the middle of the stack at 5000 K, held it at 3200 K for 4.5 ps, cooled it to 1400 K in 9 ps and then to 100 K, and relaxed it. r²SCAN in VASP at 420 eV (PAW, Γ point, dipole correction) then relaxed it for up to 12 steps, towards 0.12 eV/Å. Atoms tagged 0 stayed where the potentials put them, and those tagged 2 moved as one body. A threshold shift is the vacuum step of a blank, which is the same stack with a layer of HfO₂, less this stack's. The learned potential is poor for open 4f shells, so it melted Y in place of Gd, and only the DFT relaxation tells the two apart. There Gd is trivalent, with its 4f electrons held in the core, so their levels are left out of the gap. The learned potential is poor for open 4f shells, so it melted Y in place of Sm, and only the DFT relaxation tells the two apart. There Sm is trivalent, with its 4f electrons held in the core, so their levels are left out of the gap. Our DFT code has no PAW file of Eu, Gd or Yb with 4f in the core, so VASP calculated these cells. The undoped ones are our DFT code's.", "check_against_measurements": "This method missed its check: for six elements, differences between mean shifts were 0.32 V off, where 0.25 was allowed and predicting no change gives 0.44. That supports a large change's direction, and not its size. The other quantities are unchecked. Measured with Gd alone, in other stacks: about −0.35 V from a cap of unknown dose, though +0.11 V without the gate's silicon overlayer (Caraveo-Frescas et al., Applied Physics Letters, 2012). No measured shift was compared for Sm.", "limits": "There is no silicon channel, gate metal or fixed charge, and the layer was put at the interface by hand. The potentials have no explicit long-range electrostatics. PET-MAD's energies favour large dipoles more than r²SCAN's do, so it probably exaggerates differences between layers. The slab's free faces can set its gap. The melt's height is fixed by an assumed volume for each oxide, which the added thickness mostly repeats.", "note": "This is one small glass. Its step scatters from glass to glass by 0.6 to 1.2 V, depending on the layer, so only the mean of many is a prediction. A state's shares are of its weight inside VASP's PAW spheres, and another division would give other shares.", "caution": "Some of these results are doubtful; see the notes after them.", "zero_of_the_shifts": "The blank only adds HfO₂ to HfO₂, which should shift nothing, yet its vacuum step lies 0.26 ± 0.05 V from that of the stack with no layer, for an unknown cause. So the zero of these shifts is unsure by about that much, and those from the blank were mostly more negative than the measured ones.", "threshold_shift_of_all_cells_V": {"mean": -0.564, "standard_error": 0.083, "cells": 127, "mean_from_the_stack_with_no_layer": -0.296}, "r2SCAN": {"vacuum_step_hafnia_less_silica_eV": -1.199, "slab_gap_eV": 4.469, "highest_filled_state_shares": {"O": 0.92, "Si": 0.01, "Hf": 0.01, "Sm": 0.0, "Gd": 0.06}, "lowest_empty_state_shares": {"O": 0.14, "Si": 0.0, "Hf": 0.85, "Sm": 0.0, "Gd": 0.0}, "threshold_shift_V": -0.17, "largest_force_left_eV_per_angstrom": 0.237, "dopants": {"Gd": {"effective_coordination_number": 4.98, "oxygen_bond_angstrom": 2.282, "share_of_its_oxygens_on_Si": 0.56, "share_of_its_oxygens_on_Hf": 0.44}, "Sm": {"effective_coordination_number": 5.62, "oxygen_bond_angstrom": 2.355, "share_of_its_oxygens_on_Si": 0.17, "share_of_its_oxygens_on_Hf": 0.74}}, "Si_O_Si_bridges": 43, "oxygens_on_one_Si": 10, "O_O_bonds": 0}, "structure_from_the_learned_potentials": {"cell_angstrom": [10.5, 10.5, 29.0], "elements": "O O Si O O O O Si Si O O Si O O O Si O O Si Si Si O O Si O O O Si O O Si Si O O O O O Si Si O O O Si Si O O Si O O Si O O O O O O O O O Si O Si Si O O O O Si Si O O Si Hf O O O Hf Hf O O O Hf O Hf O Hf Hf O O Hf Hf O O O O Hf O O O O Hf Hf O Hf Hf O O O O O O O O O Hf Hf Hf Hf O O O O O Hf O O Hf O O O O Hf O O O Hf Hf O O O Hf O O O O O Sm O Sm O O O O Sm O O Gd Gd O Gd O O Gd Sm", "tags": "10001011101011000110110111110011001110110101000100010101111001010000100011221212111121222222212221121212211211221112122212211111111212221122122111111111111111111111", "positions_angstrom": [[0.047, 3.989, 12.797], [0.514, 7.755, 7.969], [7.578, 5.099, 6.008], [5.448, 2.96, 7.362], [1.93, 0.322, 15.372], [6.96, 9.418, 5.791], [1.179, 7.084, 11.958], [9.184, 3.549, 11.991], [2.629, 0.539, 9.538], [1.35, 4.02, 5.423], [10.057, 0.086, 14.528], [0.034, 3.964, 6.408], [1.161, 1.178, 9.824], [4.503, 8.222, 12.237], [3.249, 5.728, 5.654], [6.077, 6.374, 8.262], [7.47, 6.648, 5.434], [9.584, 6.242, 9.388], [10.073, 0.984, 10.131], [3.808, 7.034, 6.418], [4.776, 2.634, 10.96], [5.789, 1.387, 10.556], [5.039, 7.69, 5.589], [8.448, 9.262, 11.455], [1.526, 9.296, 13.233], [9.815, 10.172, 11.127], [3.236, 2.197, 11.113], [4.093, 6.798, 13.009], [6.71, 7.757, 7.695], [0.316, 5.029, 7.599], [6.23, 0.078, 9.674], [1.108, 0.17, 13.955], [4.504, 6.445, 7.792], [2.979, 3.756, 7.495], [8.161, 2.973, 13.158], [3.119, 10.224, 10.886], [8.453, 4.888, 11.333], [4.164, 3.02, 8.319], [8.318, 6.248, 10.389], [8.499, 7.634, 11.266], [4.05, 3.232, 5.171], [1.661, 5.753, 9.696], [5.555, 2.891, 5.756], [1.367, 7.714, 13.477], [9.461, 0.794, 8.602], [3.743, 1.508, 8.727], [9.966, 0.881, 7.072], [5.198, 9.319, 9.796], [0.534, 10.145, 6.76], [2.902, 4.169, 5.904], [2.411, 9.718, 8.499], [6.757, 6.282, 9.784], [6.595, 4.036, 5.244], [5.126, 3.334, 12.372], [0.008, 2.388, 6.796], [7.529, 9.97, 10.358], [5.417, 6.25, 13.73], [3.372, 5.743, 11.893], [3.155, 7.698, 10.156], [0.559, 6.25, 8.61], [9.084, 4.483, 5.842], [4.02, 8.9, 10.802], [1.488, 8.949, 7.413], [4.723, 3.706, 9.688], [8.576, 0.774, 6.262], [6.12, 1.372, 5.581], [6.996, 5.216, 7.543], [7.029, 0.372, 6.517], [2.311, 6.572, 10.919], [2.605, 8.134, 6.528], [6.599, 0.377, 8.141], [6.583, 7.89, 6.07], [1.608, 2.246, 18.822], [2.954, 9.103, 20.097], [6.537, 5.624, 23.821], [1.618, 0.376, 22.015], [4.36, 3.941, 19.667], [2.729, 9.123, 22.297], [6.156, 1.972, 15.102], [9.395, 3.874, 21.816], [5.521, 2.408, 19.227], [9.947, 7.1, 16.322], [0.996, 2.266, 16.791], [9.274, 3.754, 19.706], [4.095, 2.126, 23.785], [1.487, 8.884, 18.559], [0.142, 0.372, 23.402], [4.148, 0.376, 21.821], [9.343, 2.125, 23.776], [2.732, 2.125, 22.306], [7.979, 5.623, 22.293], [9.342, 5.628, 23.772], [6.538, 9.119, 23.821], [3.19, 0.791, 18.035], [1.286, 2.124, 23.829], [5.393, 0.37, 23.406], [4.145, 3.873, 21.822], [0.271, 8.951, 16.802], [7.444, 9.629, 15.724], [6.864, 3.871, 22.014], [4.232, 7.441, 19.625], [5.392, 7.371, 23.399], [6.069, 7.6, 16.743], [5.393, 3.872, 23.407], [7.981, 2.123, 22.299], [8.516, 5.648, 20.207], [3.043, 5.627, 20.115], [1.615, 3.874, 22.016], [0.728, 0.353, 18.449], [2.983, 7.502, 18.061], [9.392, 7.372, 21.81], [6.865, 0.372, 22.012], [0.442, 5.388, 16.315], [8.352, 7.45, 17.918], [10.308, 0.506, 16.541], [0.14, 3.873, 23.405], [6.989, 9.233, 17.701], [2.729, 5.625, 22.299], [1.284, 5.626, 23.823], [9.396, 0.377, 21.814], [0.387, 7.042, 18.486], [4.143, 7.371, 21.815], [6.538, 2.12, 23.825], [4.608, 0.528, 19.351], [8.17, 2.045, 20.111], [0.146, 9.041, 20.032], [9.516, 0.355, 19.759], [3.088, 2.209, 20.222], [1.234, 1.486, 13.086], [5.464, 8.989, 19.24], [8.67, 0.2, 17.877], [0.14, 7.373, 23.396], [8.114, 9.154, 20.079], [1.612, 7.374, 22.004], [4.095, 9.121, 23.772], [7.979, 9.122, 22.291], [6.889, 5.781, 17.402], [5.451, 5.687, 18.976], [6.863, 7.373, 22.004], [1.287, 9.12, 23.821], [9.304, 7.49, 19.733], [9.344, 9.124, 23.767], [4.093, 5.626, 23.777], [3.18, 3.641, 18.01], [8.18, 6.36, 15.556], [2.378, 3.461, 14.736], [0.153, 3.586, 15.149], [5.9, 0.431, 17.742], [1.93, 5.505, 17.973], [2.833, 7.13, 14.003], [9.503, 2.356, 10.875], [0.586, 4.108, 18.914], [6.133, 4.375, 16.282], [6.905, 7.848, 14.619], [0.12, 2.052, 20.124], [8.97, 2.032, 15.908], [3.184, 1.954, 16.057], [7.903, 0.824, 14.235], [7.827, 9.447, 12.954], [6.28, 3.923, 14.058], [8.115, 4.157, 18.061], [0.158, 7.367, 14.454], [2.207, 3.301, 12.561], [7.029, 2.33, 17.22]]}, "structure_after_r2SCAN": {"cell_angstrom": [10.5, 10.5, 29.0], "elements": "O O Si O O O O Si Si O O Si O O O Si O O Si Si Si O O Si O O O Si O O Si Si O O O O O Si Si O O O Si Si O O Si O O Si O O O O O O O O O Si O Si Si O O O O Si Si O O Si Hf O O O Hf Hf O O O Hf O Hf O Hf Hf O O Hf Hf O O O O Hf O O O O Hf Hf O Hf Hf O O O O O O O O O Hf Hf Hf Hf O O O O O Hf O O Hf O O O O Hf O O O Hf Hf O O O Hf O O O O O Sm O Sm O O O O Sm O O Gd Gd O Gd O O Gd Sm", "tags": "10001011101011000110110111110011001110110101000100010101111001010000100011221212111121222222212221121212211211221112122212211111111212221122122111111111111111111111", "positions_angstrom": [[0.273, 4.319, 12.355], [0.514, 7.755, 7.969], [7.578, 5.099, 6.008], [5.448, 2.96, 7.362], [2.257, 0.668, 14.96], [6.96, 9.418, 5.791], [1.303, 7.391, 11.699], [9.358, 3.721, 11.831], [2.641, 0.526, 9.481], [1.35, 4.02, 5.423], [10.293, 0.294, 14.274], [0.034, 3.964, 6.408], [1.236, 1.295, 9.786], [4.541, 8.342, 12.252], [3.249, 5.728, 5.654], [6.077, 6.374, 8.262], [7.47, 6.648, 5.434], [9.603, 6.256, 9.386], [10.137, 1.068, 10.096], [3.808, 7.034, 6.418], [5.089, 2.731, 10.969], [6.109, 1.526, 10.496], [5.039, 7.69, 5.589], [8.578, 9.33, 11.394], [1.732, 9.595, 12.944], [9.94, 10.26, 11.106], [3.676, 2.119, 11.404], [4.082, 6.934, 13.013], [6.71, 7.757, 7.695], [0.316, 5.029, 7.599], [6.394, 0.147, 9.69], [1.308, 0.489, 13.635], [4.504, 6.445, 7.792], [2.979, 3.756, 7.495], [8.573, 3.224, 13.195], [3.119, 10.245, 10.826], [8.415, 4.959, 11.28], [4.164, 3.02, 8.319], [8.322, 6.321, 10.366], [8.559, 7.693, 11.253], [4.05, 3.232, 5.171], [1.753, 5.828, 9.624], [5.555, 2.891, 5.756], [1.409, 8.046, 13.207], [9.461, 0.794, 8.602], [3.743, 1.508, 8.727], [9.966, 0.881, 7.072], [5.327, 9.457, 9.902], [0.534, 10.145, 6.76], [2.902, 4.169, 5.904], [2.411, 9.718, 8.499], [6.761, 6.339, 9.778], [6.595, 4.036, 5.244], [5.655, 3.624, 12.17], [0.008, 2.388, 6.796], [7.722, 9.966, 10.215], [5.366, 6.375, 13.778], [3.416, 5.892, 11.848], [3.396, 7.744, 10.041], [0.559, 6.25, 8.61], [9.084, 4.483, 5.842], [4.107, 8.987, 10.798], [1.488, 8.949, 7.413], [4.698, 3.734, 9.675], [8.576, 0.774, 6.262], [6.12, 1.372, 5.581], [6.996, 5.216, 7.543], [7.029, 0.372, 6.517], [2.435, 6.71, 10.781], [2.605, 8.134, 6.528], [6.599, 0.377, 8.141], [6.583, 7.89, 6.07], [2.075, 2.537, 18.334], [3.401, 9.442, 19.673], [6.999, 5.938, 23.381], [2.08, 0.69, 21.575], [4.762, 4.231, 19.276], [3.191, 9.436, 21.857], [6.209, 2.246, 14.922], [9.857, 4.188, 21.377], [5.914, 2.664, 19.033], [10.227, 7.416, 15.976], [1.296, 2.551, 16.418], [9.84, 4.075, 19.296], [4.556, 2.44, 23.346], [1.951, 9.156, 18.138], [0.604, 0.686, 22.963], [4.61, 0.69, 21.381], [9.805, 2.439, 23.337], [3.194, 2.439, 21.866], [8.441, 5.937, 21.854], [9.804, 5.942, 23.333], [7.0, 9.432, 23.382], [3.64, 1.093, 17.62], [1.748, 2.438, 23.39], [5.855, 0.684, 22.966], [4.607, 4.186, 21.382], [0.7, 9.21, 16.423], [7.67, 9.876, 15.573], [7.326, 4.185, 21.575], [4.697, 7.687, 19.202], [5.854, 7.684, 22.96], [6.405, 7.842, 16.743], [5.855, 4.185, 22.967], [8.442, 2.436, 21.859], [8.995, 5.958, 19.783], [3.49, 5.934, 19.692], [2.077, 4.187, 21.576], [1.212, 0.619, 18.056], [3.471, 7.838, 17.631], [9.854, 7.686, 21.37], [7.327, 0.686, 21.572], [0.711, 5.739, 15.823], [8.816, 7.747, 17.566], [10.699, 0.771, 16.218], [0.602, 4.187, 22.965], [7.4, 9.486, 17.61], [3.191, 5.939, 21.86], [1.746, 5.94, 23.384], [9.858, 0.691, 21.375], [0.87, 7.313, 18.074], [4.605, 7.685, 21.376], [6.999, 2.434, 23.386], [4.936, 0.777, 19.078], [8.662, 2.379, 19.624], [0.621, 9.336, 19.621], [10.04, 0.651, 19.359], [3.482, 2.494, 19.814], [1.217, 1.863, 12.838], [5.915, 9.263, 19.097], [9.117, 0.421, 17.57], [0.602, 7.687, 22.957], [8.582, 9.428, 19.659], [2.074, 7.688, 21.565], [4.557, 9.435, 23.332], [8.441, 9.436, 21.852], [7.356, 6.024, 17.204], [5.919, 5.937, 18.757], [7.325, 7.686, 21.564], [1.748, 9.434, 23.382], [9.828, 7.774, 19.328], [9.806, 9.438, 23.327], [4.555, 5.94, 23.337], [3.674, 3.862, 17.565], [8.388, 6.546, 15.318], [2.737, 3.746, 14.395], [0.285, 3.791, 14.763], [6.316, 0.644, 17.591], [2.442, 5.783, 17.28], [2.758, 7.332, 13.896], [9.529, 2.452, 10.771], [1.125, 4.434, 18.469], [6.453, 4.622, 16.216], [7.01, 8.08, 14.474], [0.603, 2.369, 19.666], [9.251, 2.212, 15.674], [3.772, 2.201, 15.59], [8.071, 1.025, 14.096], [7.901, 9.624, 12.836], [6.608, 4.254, 13.966], [8.687, 4.493, 17.683], [0.082, 7.795, 14.049], [2.437, 3.604, 12.27], [7.437, 2.567, 17.175]]}, "notes_on_the_results": {"known_limit": "Where our DFT code holds a lanthanide's 4f shell in the core, it uses pslibrary's PAW files with an added f projector. That projector was set by agreement with VASP, so a repeat in VASP isn't wholly independent. "}, "run_times": ["melt and quench of 2 cells with the learned potential PET-MAD, 64 runs (164 atoms): 3,923 to 6,856 s each on 4 vCPUs (AMD EPYC).", "r²SCAN relaxation in VASP, 127 runs (164 atoms): 1,276 to 7,498 s each on 16 vCPUs (AMD EPYC, Intel Xeon).", "HSE06 single point in VASP, 4 runs (164 atoms): 1,474 to 2,266 s each on 16 vCPUs (AMD EPYC)."]}